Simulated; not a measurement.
{"formula": "Sr2SiO4", "space_group": "P2_1/c", "property": "Seebeck coefficient against doping and temperature", "of": {"carriers": "holes"}, "method": {"name": "Boltzmann equation at a constant relaxation time, on HSE06's bands with spin–orbit coupling, as our own script fitted them to its levels and r²SCAN's", "program": "The DFT code and BoltzTraP2 26.3.1", "known_error": "In our only tests with gaps over 1 eV in r²SCAN, on three oxides and TiCoSb, whose gaps reach 2.2 eV, it fell short of all 14 measured coefficients, typically by a third. Our checks add no k-points between the lines that a note describes, so a value can occasionally be off by several times what they show, above all where many bands cross near an edge, as in a supercell."}, "notes": ["Each mass is that of one parabolic band with as many holes and the same conductivity or Seebeck coefficient.", "The values without an axis are for grains of all orientations side by side. In so low a symmetry the axes are the conductivity's principal ones, which are found anew at each doping and temperature.", "While one sign of carrier conducts, the coefficient depends on how the relaxation time changes with energy, and not on its length. The second set of values has scattering in proportion to the density of states, which in doped crystals missed measurements by more, nearly always falling short, and sometimes had the wrong sign.", "Doping only moves the Fermi level in the static crystal's bands, which is crude at 10²¹ per cm³. Phonon drag and polarons are left out, and whether the crystal can be so doped or so heated isn't calculated.", "The remaining notes are on the crystal's structure and ground state.", "The gap in r²SCAN is typically 20 to 30% too narrow, by our tests."], "caution": "Some of these results are doubtful; see the notes after them.", "structure": {"cell": {"a": 5.672, "b": 7.089, "c": 11.007, "beta": 117.84}, "sites": [["Sr", "4e", 0.0296, 0.0004, 0.3026], ["Sr", "4e", 0.3135, 0.1579, 0.0767], ["Si", "4e", 0.3394, 0.7212, 0.0812], ["O", "4e", 0.155, 0.6773, 0.6411], ["O", "4e", 0.2428, 0.6817, 0.4291], ["O", "4e", 0.2908, 0.0042, 0.5699], ["O", "4e", 0.3459, 0.2307, 0.8222]], "relaxed_in": "r²SCAN", "starting_structure": "a calculated one from the Materials Project"}, "values": {"net_doping_per_cm3": [1e+18, 1e+19, 1e+20, 1e+21], "seebeck_coefficient_microvolt_per_K": {"300 K": [697, 499, 305, 134], "600 K": [787, 589, 391, 198], "900 K": [830, 631, 433, 237]}, "seebeck_coefficient_with_scattering_by_density_of_states_microvolt_per_K": {"300 K": [605, 407, 214, 57], "600 K": [730, 531, 335, 156], "900 K": [797, 599, 401, 213]}, "seebeck_coefficient_by_axis_microvolt_per_K": {"best conducting": {"300 K": [706, 508, 314, 142], "600 K": [782, 584, 386, 190], "900 K": [813, 614, 416, 217]}, "second": {"300 K": [674, 476, 281, 101], "600 K": [756, 558, 360, 167], "900 K": [802, 603, 405, 220]}, "third": {"300 K": [741, 544, 352, 195], "600 K": [863, 664, 467, 274], "900 K": [902, 704, 505, 297]}}, "conductivity_over_relaxation_time_1e18_per_ohm_m_s": {"300 K": [0.006, 0.06, 0.58, 4.4], "600 K": [0.0034, 0.034, 0.33, 2.9], "900 K": [0.0025, 0.025, 0.25, 2.3]}, "conductivity_over_relaxation_time_by_axis_1e18_per_ohm_m_s": {"best conducting": {"300 K": [0.0092, 0.092, 0.89, 7.1], "600 K": [0.0053, 0.053, 0.53, 4.7], "900 K": [0.0037, 0.037, 0.37, 3.4]}, "second": {"300 K": [0.0071, 0.071, 0.67, 4.5], "600 K": [0.0032, 0.032, 0.31, 2.6], "900 K": [0.002, 0.02, 0.2, 1.8]}, "third": {"300 K": [0.0017, 0.017, 0.17, 1.5], "600 K": [0.0016, 0.016, 0.16, 1.6], "900 K": [0.0017, 0.017, 0.17, 1.7]}}, "fermi_level_below_the_valence_band_top_eV": {"300 K": [-0.15, -0.09, -0.03, 0.05], "600 K": [-0.37, -0.25, -0.13, 0.0], "900 K": [-0.6, -0.42, -0.25, -0.06]}, "conductivity_mass_in_electron_masses": {"300 K": [4.7, 4.7, 4.9, 6.4], "600 K": [8.3, 8.3, 8.5, 9.6], "900 K": [11, 11, 11, 12]}, "seebeck_mass_in_electron_masses": {"300 K": [4.8, 4.8, 4.9, 5.2], "600 K": [4.9, 4.9, 4.8, 4.7], "900 K": [4.5, 4.5, 4.5, 4.4]}, "highest_power_factor_over_relaxation_time_1e10_W_per_m_K2_s": {"300 K": 8.3, "600 K": 12, "900 K": 13}, "doping_at_that_power_factor_per_cm3": {"300 K": 6e+20, "600 K": 1e+21, "900 K": 1e+21}, "seebeck_coefficient_at_that_power_factor_microvolt_per_K": {"300 K": 168, "600 K": 198, "900 K": 237}, "gap_of_these_bands_eV": 6.34}, "ground_state": {"method": "r²SCAN", "program": "dft", "energy_above_hull_meV_per_atom": 0, "magnetic_order": "none"}, "notes_on_the_results": {"notes": ["The bands are r²SCAN's, corrected by a fit to HSE06's own levels at 36 k-points. Near the edges the fit misses a point that is left out of it by about 2 meV, on average.", "The bands have a gap of 6.34 eV, against a gap of 5.40 eV in r²SCAN with spin–orbit coupling.", "Within 0.3 eV of their top, the valence bands have maxima at the zone-boundary point k = (0.5, 0, 0) (one valley), at Γ (one valley, 0.03 eV lower), at a point near k = (0.19, 0, −0.42) (2 valleys, 0.08 eV lower), at the zone-boundary point k = (0.5, 0, 0) (one valley, 0.09 eV lower) and further off at other points. Here k is in the reciprocal axes of the conventional cell. Valleys with a barrier of under 15 meV between them count as one. Where two bands cross, the interpolation can make the crossing look like a valley.", "The sums count the calculated bands' states within 1.2 eV of the band edges, with BoltzTraP2's limit on the Fermi function's argument (fd._FD_XMAX) set to 60. For the second set, our script finds the mean squared velocity at each energy in bins of 0.005 meV, on up to eight randomly shifted k-meshes.", "BoltzTraP2 interpolated the bands from 425 k-points that symmetry leaves distinct, and misses further points near the edges by about 1 meV. The crystal's lattice planes lie up to 9.7 Å apart, so each k-point near a band edge was put on a line of 12 across the zone, at right angles to those planes. As a check, the sums were repeated with lines of half as many, and with a Fourier series that is smoother from one line to the next, each time with other random shifts. That changes the given tables of Seebeck coefficients and conductivities by 3% or less, with a coefficient's size taken as at least 86 μV/K and at most 500.", "The highest power factor is sought among the dopings of 10¹⁷ to 10²¹ per cm³ that give the coefficient the carriers' own sign, and leave the Fermi level within 0.5 eV of the gap. At 600 and 900 K it is still rising at one of those limits."]}, "run_times": {"this_property": ["r²SCAN+SOC single point with band energies, 10 runs (28 atoms, 24 k-points): from 16 s (bands at 4 k-points) to 2.4 min (bands at 73 k-points) on 16 vCPUs, summing to 11 min.", "Gaussian-process model of a hybrid's correction to the bands, 3 runs: 1 to 2 s each on 4 vCPUs (AMD EPYC), summing to 5 s.", "HSE06+SOC single point with band energies, 4 runs (28 atoms, 12 k-points, light settings): from 97 s to 2.2 min (both of those: bands at 6 k-points) on 32 vCPUs (AMD EPYC), summing to 7.7 min.", "BoltzTraP2, band interpolation and Boltzmann transport, 3 runs (28 atoms, 19 bands): from 20 s to 30 s (both of those: 425 irreducible k-points) on 4 vCPUs (AMD EPYC), summing to 70 s.", "BoltzTraP2, band interpolation and search for valleys (28 atoms, 19 bands, 138 irreducible k-points): 3 s on 4 vCPUs (AMD EPYC).", "Together these used 7.2 vCPU-hours."]}}